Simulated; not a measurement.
{"formula": "In2O3", "crystal": "In2O3", "space_group": "Ia-3", "property": "how much a point defect lowers the lattice thermal conductivity", "of": {"defect": "Ni between the atoms", "charge": 2, "unpaired_electrons": 2, "masses_amu": {"Ni": 58.7}, "1e20_per_cm3_as_percent_of_the_atoms": 0.13}, "series": ["Defects between the atoms in In2O3, at a charge of +2, as scatterers of heat", "Ni between the atoms in In2O3, at each charge, as a scatterer of heat", "Ni between the atoms in different crystals, at a charge of +2, as a scatterer of heat"], "method": {"programs": "VASP 6.6.1 for the forces, phono3py 4.13 for three-phonon scattering and the Boltzmann equation, FourPhonon 1.3 for four-phonon scattering, and our own scripts for the sum over the three lowest branches, isotope scattering (by Tamura's formula), relaxations, force constants and T-matrix", "steps": ["The defect's spin and starting structure were taken from a separate search of ours in VASP, among several structures.", "It was relaxed in r²SCAN in supercells of 80 and 160 sites, and from r²SCAN's structure in HSE06 and in PBEsol in 80, each at that method's own lattice constants, in a uniform background charge, with its spin held. Its distances and stretching constants are given for the large supercell in r²SCAN, and for the small one in the other two. ", "In each of those, force constants were calculated for the guest and its first neighbours, and for any far-moved or spin-bearing atoms and their neighbours, by moves of ±0.02 Å, with symmetry used for equivalent atoms. HSE06 and PBEsol take the change from the small supercell to the large one from r²SCAN. Further out, to about 9 Å, the change in the force constants comes from the defect's strain and the pure crystal's third-order constants.", "Each phonon's rate of scattering is the T-matrix's, which holds to all orders for one defect in an endless crystal (after Mingo and others, 2010). It's averaged over the defect's orientations, multiplied by the concentration, and added to the phonon's other rates. A rate that is given for a frequency is a weighted mean over the phonons within about 12% of it, each scaled to it as the fourth power (or within about 20% and as the square, for the pure crystal's). So near a sharp resonance it can be far from the rate at that very frequency. Mass and bonds interfere, so their separate parts don't add up to the whole. A resonance here is a frequency at which one scattering channel's phase shift rises through an odd multiple of π/2, where that channel scatters as strongly as it can. It may be sharp or very broad, and is counted only if the shift goes on by at least 0.1π before it falls back. The shifts are found with the crystal's spectrum smoothed over about 0.2% of its highest frequency, so a resonance that needs a sharper feature of that spectrum, such as a flat band's edge, isn't counted. In 200 tests on coarser grids of frequencies and wavevectors, 96% gave the same result within 3%. In the others the lowest resonance moved by up to 60%, or was found on only one grid.", "The pure crystal was relaxed in each method, at 0 K and with no thermal expansion. HSE06's was relaxed in r²SCAN with the hybrid's change in the forces and stress added, as found in a supercell of 80 atoms.", "Its harmonic force constants come from moving each atom by ±0.02 Å, in r²SCAN in a supercell of 160 atoms. HSE06's and PBEsol's are those, plus the method's own difference from r²SCAN in 80 atoms. Each supercell has one k-point, away from Γ, and a cutoff of 420 eV. The dipoles' long-range part has VASP's Born charges in PBEsol, and the electronic permittivity in r²SCAN from our DFT code. It's multiplied by 1.06 in HSE06 and 0.88 in PBEsol, as fitted to their distant force constants.", "Its third- and fourth-order constants were fitted to the forces in small, randomly shaken supercells, in r²SCAN and in PBEsol. HSE06 has no fit of its own. It takes r²SCAN's, with the third order multiplied by 1.03, the ratio of the two methods' cubic forces in one shaken supercell.", "The conductivity is the lattice's alone, with three-phonon, four-phonon and natural isotope scattering, and is a mean over directions unless one is named. Relaxation times were summed over a mesh of 343 wavevectors, except in the three lowest branches, which our own script summed over 6,000 distinct ones that crowd towards Γ. There the three- and four-phonon rates are interpolated, with the three-phonon ones near Γ calculated on meshes two and four times as fine. For longer waves than were calculated, both are taken to fall as the square of the frequency. What the full solution of the Boltzmann equation adds to the relaxation times' result was taken from a mesh of 125 wavevectors, and the tunnelling between branches was added."], "known_error": "This method missed our pass mark against measurements at 300 K. For 11 impurities that give few free carriers, r²SCAN's added thermal resistivity is typically off by a factor of 1.6, either way, where the mark was 1.5. The worst three are off by 2.5 to 3, and the conductivity itself typically by 22%. Of 21 pairs of their samples that differ clearly, 15 are in the right order. A twelfth impurity gave no result. No oxide or interstitial is in that check. It's much worse for dopants that give free carriers. For five in Si, 3C-SiC and GaN, the measured added resistivity is typically four times r²SCAN's, and can be far more, probably because the carriers' own scattering is left out. So these values aren't those of a crystal with that many free carriers. The change in the force constants is cut off beyond the nearest atoms, in every method alike. Against r²SCAN's own forces for a frozen sound wave, on ten dopants, that put the bonds' part of the scattering off by about 10% in the middle of the acoustic band, and by a typical factor of 1.5 (2.7 at worst) at the lowest frequencies tested, either way. Against published calculations of 12 defects, r²SCAN's added resistivity is within 40% for nine. For three shallow dopants it's about two to four times smaller than theirs, which we haven't explained."}, "results": {"r²SCAN": {"mean_conductivity_at_300_K_without_free_carriers_W_per_m_K": {"pure": 12.9, "1e17 per cm³": 12.9, "1e18 per cm³": 12.9, "1e19 per cm³": 12.6, "1e20 per cm³": 10.9, "1e21 per cm³": 6.77}, "defects_per_cm3_that_lower_it_by": {"a tenth": 5.7e+19, "half": "over 1e21"}, "with_1e20_defects_per_cm3": {"fall_at_300_K_percent": 15, "added_thermal_resistivity_at_300_K_m_K_per_kW": 14, "conductivity_at_300_K_with_part_of_the_scattering_W_per_m_K": {"the change of the bonds alone, as if the guest had no mass": 11.2}, "other_conductivities_W_per_m_K": {"at 200 K": {"pure": 22.4, "with_defects": 17.2}, "at 400 K": {"pure": 9.29, "with_defects": 8.26}, "at 600 K": {"pure": 6.12, "with_defects": 5.68}, "with boundaries that limit free paths to 20 nm, at 300 K": {"pure": 3.85, "with_defects": 3.34}, "with boundaries that limit free paths to 100 nm, at 300 K": {"pure": 6.41, "with_defects": 5.32}, "with boundaries that limit free paths to 1000 nm, at 300 K": {"pure": 10.1, "with_defects": 8.41}}, "below_which_half_of_the_heat_is_carried_by_relaxation_times_at_300_K": {"frequency_THz": {"pure": 1.6}, "free_path_nm": {"pure": 140}}, "mean_scattering_rates_of_phonons_at_300_K_per_ns": {"0.5 THz": {"by_the_defects": 0.032, "by_their_bonds_alone": 0.028, "in_the_pure_crystal": 4.0}, "1 THz": {"by_the_defects": 0.58, "by_their_bonds_alone": 0.52, "in_the_pure_crystal": 14}, "1.5 THz": {"by_the_defects": 3.7, "by_their_bonds_alone": 3.3, "in_the_pure_crystal": 30}, "2 THz": {"by_the_defects": 17, "by_their_bonds_alone": 14, "in_the_pure_crystal": 52}, "3 THz": {"by_the_defects": 97, "by_their_bonds_alone": 71, "in_the_pure_crystal": 110}, "4 THz": {"by_the_defects": 100, "by_their_bonds_alone": 96, "in_the_pure_crystal": 190}}}, "lowest_resonance": "none up to 4.8 THz, below which over 90% of the pure crystal's heat is carried", "the_guest's_neighbours": [{"to": "3 O", "distance_Å": 2.08, "stretching_constant_eV_per_Å2": 3.0}, {"to": "3 O", "distance_Å": 2.25, "stretching_constant_eV_per_Å2": -0.1}, {"to": "1 In", "distance_Å": 2.58, "stretching_constant_eV_per_Å2": 5.7}, {"to": "3 In", "distance_Å": 2.64, "stretching_constant_eV_per_Å2": 5.3}], "principal_stiffnesses_against_moving_that_atom_alone_eV_per_Å2": {"Ni": [10.9, 10.9, 11.0]}}, "HSE06": {"mean_conductivity_at_300_K_without_free_carriers_W_per_m_K": {"pure": 12.3, "1e17 per cm³": 12.3, "1e18 per cm³": 12.3, "1e19 per cm³": 12.0, "1e20 per cm³": 10.4, "1e21 per cm³": 6.49}, "defects_per_cm3_that_lower_it_by": {"a tenth": 5.7e+19, "half": "over 1e21"}, "with_1e20_defects_per_cm3": {"fall_at_300_K_percent": 15, "added_thermal_resistivity_at_300_K_m_K_per_kW": 14, "conductivity_at_300_K_with_part_of_the_scattering_W_per_m_K": {"the change of the bonds alone, as if the guest had no mass": 10.7}, "other_conductivities_W_per_m_K": {"at 200 K": {"pure": 21.1, "with_defects": 16.3}, "at 400 K": {"pure": 8.93, "with_defects": 7.93}, "at 600 K": {"pure": 5.99, "with_defects": 5.56}, "with boundaries that limit free paths to 20 nm, at 300 K": {"pure": 3.85, "with_defects": 3.33}, "with boundaries that limit free paths to 100 nm, at 300 K": {"pure": 6.29, "with_defects": 5.22}, "with boundaries that limit free paths to 1000 nm, at 300 K": {"pure": 9.77, "with_defects": 8.1}}, "below_which_half_of_the_heat_is_carried_by_relaxation_times_at_300_K": {"frequency_THz": {"pure": 1.6}, "free_path_nm": {"pure": 130}}, "mean_scattering_rates_of_phonons_at_300_K_per_ns": {"0.5 THz": {"by_the_defects": 0.033, "by_their_bonds_alone": 0.029, "in_the_pure_crystal": 4.2}, "1 THz": {"by_the_defects": 0.6, "by_their_bonds_alone": 0.55, "in_the_pure_crystal": 14}, "1.5 THz": {"by_the_defects": 3.9, "by_their_bonds_alone": 3.5, "in_the_pure_crystal": 32}, "2 THz": {"by_the_defects": 18, "by_their_bonds_alone": 15, "in_the_pure_crystal": 55}, "3 THz": {"by_the_defects": 110, "by_their_bonds_alone": 82, "in_the_pure_crystal": 120}, "4 THz": {"by_the_defects": 110, "by_their_bonds_alone": 100, "in_the_pure_crystal": 210}}}, "lowest_resonance": "none up to 4.8 THz, below which over 90% of the pure crystal's heat is carried", "the_guest's_neighbours": [{"to": "3 O", "distance_Å": 2.09, "stretching_constant_eV_per_Å2": 2.6}, {"to": "3 O", "stretching_constant_eV_per_Å2": -0.5}, {"to": "1 In", "distance_Å": 2.58, "stretching_constant_eV_per_Å2": 6.0}, {"to": "3 In", "distance_Å": 2.64, "stretching_constant_eV_per_Å2": 5.5}], "principal_stiffnesses_against_moving_that_atom_alone_eV_per_Å2": {"Ni": [11.3, 11.3, 11.7]}}, "PBEsol": {"mean_conductivity_at_300_K_without_free_carriers_W_per_m_K": {"pure": 12.2, "1e17 per cm³": 12.2, "1e18 per cm³": 12.2, "1e19 per cm³": 11.9, "1e20 per cm³": 9.97, "1e21 per cm³": 5.83}, "defects_per_cm3_that_lower_it_by": {"a tenth": 4.3e+19, "half": 8.6e+20}, "with_1e20_defects_per_cm3": {"fall_at_300_K_percent": 18, "added_thermal_resistivity_at_300_K_m_K_per_kW": 18, "conductivity_at_300_K_with_part_of_the_scattering_W_per_m_K": {"the change of the bonds alone, as if the guest had no mass": 10.4}, "other_conductivities_W_per_m_K": {"at 200 K": {"pure": 21.1, "with_defects": 15.3}, "at 400 K": {"pure": 8.81, "with_defects": 7.6}, "at 600 K": {"pure": 5.85, "with_defects": 5.33}, "with boundaries that limit free paths to 20 nm, at 300 K": {"pure": 3.67, "with_defects": 3.12}, "with boundaries that limit free paths to 100 nm, at 300 K": {"pure": 6.1, "with_defects": 4.9}, "with boundaries that limit free paths to 1000 nm, at 300 K": {"pure": 9.62, "with_defects": 7.64}}, "below_which_half_of_the_heat_is_carried_by_relaxation_times_at_300_K": {"frequency_THz": {"pure": 1.5}, "free_path_nm": {"pure": 130}}, "mean_scattering_rates_of_phonons_at_300_K_per_ns": {"0.5 THz": {"by_the_defects": 0.056, "by_their_bonds_alone": 0.051, "in_the_pure_crystal": 4.2}, "1 THz": {"by_the_defects": 1.0, "by_their_bonds_alone": 0.91, "in_the_pure_crystal": 14}, "1.5 THz": {"by_the_defects": 6.6, "by_their_bonds_alone": 5.6, "in_the_pure_crystal": 31}, "2 THz": {"by_the_defects": 32, "by_their_bonds_alone": 23, "in_the_pure_crystal": 56}, "3 THz": {"by_the_defects": 110, "by_their_bonds_alone": 85, "in_the_pure_crystal": 120}, "4 THz": {"by_the_defects": 100, "by_their_bonds_alone": 93, "in_the_pure_crystal": 190}}}, "lowest_resonance": "none up to 4.6 THz, below which over 90% of the pure crystal's heat is carried", "the_guest's_neighbours": [{"to": "3 O", "distance_Å": 2.08, "stretching_constant_eV_per_Å2": 2.6}, {"to": "3 O", "stretching_constant_eV_per_Å2": -0.6}, {"to": "1 In", "distance_Å": 2.56, "stretching_constant_eV_per_Å2": 5.7}, {"to": "3 In", "distance_Å": 2.64, "stretching_constant_eV_per_Å2": 4.7}], "principal_stiffnesses_against_moving_that_atom_alone_eV_per_Å2": {"Ni": [9.7, 9.9, 9.9]}}}, "structure": {"host": {"cell_in_Å": {"r²SCAN": {"a": 10.176}, "HSE06": {"a": 10.151}, "PBEsol": {"a": 10.17}}, "sites_in_r²SCAN": [["In", "8a", 0.0, 0.0, 0.0], ["In", "24d", 0.2838, 0.0, 0.25], ["O", "48e", 0.0954, 0.1402, 0.6321]], "starting_structure": "a measured one from the Crystallography Open Database"}, "the_guest's_place_in_r²SCAN_as_fractions_of_the_cell": [0.122, 0.122, 0.122], "nearby_atoms_in_r²SCAN_in_Å_from_the_guest_with_x_along_a_and_y_in_the_plane_of_a_and_b": [["Ni", 0.0, 0.0, 0.0], ["O", -2.08, 0.11, 0.09], ["O", 0.09, -2.08, 0.11], ["O", 0.11, 0.09, -2.08], ["O", -0.24, 2.24, 0.09], ["O", 0.09, -0.24, 2.24], ["O", 2.24, 0.09, -0.24], ["In", -1.49, -1.49, -1.49], ["In", 1.76, -1.36, 1.41], ["In", 1.41, 1.76, -1.36], ["In", -1.36, 1.41, 1.76]]}, "notes": {"on all the methods": ["These values are for this defect alone, spread at random, with no clusters or precipitates. The higher concentrations may be far more than the crystal can dissolve.", "A charged defect comes with free carriers or with other defects that balance its charge, and their own scattering is left out, as is any heat that carriers conduct. For a shallow dopant, the free carriers can scatter more than the dopant does.", "The charge's pull on the ions is included only within the supercell. In 16 tests in r²SCAN, carrying it on to 11 Å by Coulomb's law typically raised the added resistivity by about 10% (from −4 to +21%), so it's probably a little low here, unless other charges screen that pull. The rates at the lowest frequencies typically rose by half, and at most nearly threefold, while some others fell. In 56 more tests it moved the lowest resonance by over 10% in about a tenth, and at most by a factor of two.", "Scattering by the defect's spin, or by its hopping between equivalent distortions, is left out.", "Spin–orbit coupling is left out.", "In r²SCAN, the added resistivity at 1e20 per cm³ changes by 3.1% without the finest mesh of wavevectors, by relaxation times.", "The pure crystal's own force constants and scattering rates were calculated once beforehand, in 3,267 core-hours, which the runs below leave out.", "VASP prints its BRMIX warning once in a charged cell's first, rough run, since that starts from neutral atoms' density. That one is harmless."]}, "run_times": ["r²SCAN relaxation in VASP, 2 runs (81 to 161 atoms): 1,551 to 18,148 s each on 32 vCPUs (AMD EPYC, Intel Xeon).", "r²SCAN force constants in VASP, 9 runs (81 to 161 atoms): 1,950 to 13,717 s each on 32 vCPUs (AMD EPYC, Intel Xeon).", "the change in the force constants, and the supercell's stability, 4 runs: 2 to 3 s each on 4 vCPUs (Intel Xeon).", "the T-matrix, and the Boltzmann equation in phono3py, 3 runs: 257 to 318 s each on 16 vCPUs (Intel Xeon).", "the scattering's phase shifts, for any resonances, 3 runs: 86 to 99 s each on 16 vCPUs (AMD EPYC, Intel Xeon).", "HSE06 relaxation in VASP (81 atoms): 2,224 s on 32 vCPUs (Intel Xeon).", "HSE06 single point, with the orbitals' phases, in VASP (81 atoms): 735 s on 32 vCPUs (AMD EPYC).", "HSE06 force constants in VASP, 6 runs (81 atoms): 4,075 to 7,206 s each on 32 vCPUs (AMD EPYC).", "PBEsol relaxation in VASP (81 atoms): 707 s on 16 vCPUs (Intel Xeon).", "PBEsol force constants in VASP, 2 runs (81 atoms): 2,077 to 2,314 s each on 16 vCPUs (AMD EPYC, Intel Xeon)."]}